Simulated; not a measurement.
{"formula": "PtO2", "space_group": "P6_3mc", "property": "orbital make-up of the electronic states", "method": {"name": "r²SCAN+rVV10, with Löwdin's projections of the states", "program": "our DFT code", "known_error": "In our tests on 61 crystals, our DFT code and VASP agreed within 0.05 eV on a centre and 1 point on a share nine times in ten, but another choice of orbitals often changes a share by 10 to 60% of itself, and typically moves a centre by 0.1 eV, or by 0.3 for an early metal's d and 0.7 for a metal's p."}, "notes": ["Our DFT code projects the states on free atoms' orbitals, made orthogonal by Löwdin's method, and our own script averages over energy, so counts and shares are approximate.", "A shell's centre is the mean energy of the middle 80% of its filled states, over all its element's atoms, and its marks are the means around their 10% and 90% points. Its count includes its share of the bonds, so a formally empty shell has one too.", "What a shell has below the lowest energy that is counted, as in the 2s bands of N, O and F, is left out, so its count can be short.", "Energies are from the valence-band top, and states are counted down to −12 eV. A shell may have gaps between its marks, so its centre is a mean and needn't be a level. Weight in a distant band can pull a mark far out, and the centre too.", "The shares of the highest filled and the lowest empty state are means over any states that are degenerate with them. Those within 0.3 eV can differ, since a flatter band nearby can outweigh that state.", "The rest of the states lies in shells that aren't named, such as most elements' outer s, or in no orbital, as between the atoms. Most metals' empty p shells aren't projected on, so their neighbours' counts and shares take in part of that weight.", "These states are calculated without spin–orbit coupling, which would split Pt 5d.", "The remaining notes are on the crystal's structure and ground state.", "In our tests on compounds of Rh, Ir, Pd, Pt or Au with oxygen or a halogen, the gap in r²SCAN+rVV10 was typically 30 to 50% narrower than HSE06's, which may itself be too wide."], "structure": {"cell": {"a": 3.118, "c": 8.246}, "sites": [["Pt", "2b", "1/3", "2/3", 0], ["O", "2a", 0, 0, 0.1133], ["O", "2b", "1/3", "2/3", 0.387]], "relaxed_in": "r²SCAN+rVV10", "starting_structure": "a calculated one from the Materials Project"}, "values": {"filled_shells": {"Pt 5d": {"electrons_per_atom": 7.6, "centre_eV": -3.77, "lower_mark_eV": -7.4, "upper_mark_eV": -0.9}, "O 2p": {"electrons_per_atom": 4.8, "centre_eV": -4.33, "lower_mark_eV": -7.4, "upper_mark_eV": -1.1}}, "shares_within_0.3_eV_of_the_valence_band_top_percent": {"Pt 5d": 47, "O 2p": 45, "the rest": 8}, "shares_within_0.3_eV_of_the_conduction_band_bottom_percent": {"Pt 5d": 54, "O 2p": 35, "the rest": 11}, "shares_of_the_highest_filled_state_percent": {"Pt 5d": 50, "O 2p": 41, "the rest": 9}, "shares_of_the_lowest_empty_state_percent": {"Pt 5d": 56, "O 2p": 32, "the rest": 12}}, "ground_state": {"method": "r²SCAN+rVV10", "program": "our DFT code", "energy_above_hull_meV_per_atom": 73, "magnetic_order": "none"}, "notes_on_the_results": {"notes": ["The remaining notes are on the crystal's structure and ground state.", "The crystal lies 73 meV per atom above another structure of this formula, a measured one (COD 1530633) in space group Pnnm."]}, "run_times": {"this_property": ["Our DFT code, r²SCAN+rVV10 single point with density of states (6 atoms, 243 k-points, 2,800-point k-mesh for the density of states): 18 s on 4 vCPUs (AMD EPYC)."]}}